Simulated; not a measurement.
{"formula": "LaSc2Co", "space_group": "P4/mmm", "property": "orbital make-up of the electronic states", "method": {"name": "r²SCAN, with Löwdin's projections of the states", "program": "our DFT code", "known_error": "In our tests on 61 crystals, our DFT code and VASP agreed within 0.05 eV on a centre and 1 point on a share nine times in ten, but another choice of orbitals often changes a share by 10 to 60% of itself, and typically moves a centre by 0.1 eV, or by 0.3 for an early metal's d and 0.7 for a metal's p."}, "notes": ["Our DFT code projects the states on free atoms' orbitals, made orthogonal by Löwdin's method, and our own script averages over energy, so counts and shares are approximate.", "A shell's centre is the mean energy of the middle 80% of its filled states, over all its element's atoms, and its marks are the means around their 10% and 90% points. Its count includes its share of the bonds, so a formally empty shell has one too.", "Energies are from the Fermi level, and states are counted down to −12 eV, or −17 for La 5d and Sc 3d. A shell may have gaps between its marks, so its centre is a mean and needn't be a level. Weight in a distant band can pull a mark far out, and the centre too.", "Densities of states are of both spins, and are converged to about 5%, except beside narrow peaks and in dips. Those at the Fermi level are averaged over about 0.1 eV, so beside a steep edge they take in its tail.", "The rest of the states lies in shells that aren't named, such as most elements' outer s, or in no orbital, as between the atoms. Most metals' empty p shells aren't projected on, so their neighbours' counts and shares take in part of that weight.", "The d shells of La and Sc are wide enough to take in part of the neighbours' states, so their weight in the filled states and at the Fermi level can be too high.", "The f shell of La is empty in the free atom, so its count is mixed in from other states, and its weight in the filled states and at the Fermi level depends much on the projection.", "The remaining notes are on the crystal's structure and ground state.", "r²SCAN puts the magnetic metals Cr, Fe and Co too low in energy beside many of their compounds, so one that has been made can seem unstable, most of all where that element is among its competing phases.", "r²SCAN can give a metal moments that are too large, or that the real one lacks, and can choose the wrong order."], "structure": {"cell": {"a": 3.246, "c": 8.752}, "sites": [["La", "1a", 0, 0, 0], ["Sc", "2h", 0.5, 0.5, 0.3296], ["Co", "1b", 0, 0, 0.5]], "relaxed_in": "r²SCAN", "starting_structure": "a calculated one from the Alexandria database"}, "values": {"filled_shells": {"La 5d": {"electrons_per_atom": 2.7, "centre_eV": -1.02, "lower_mark_eV": -2.5, "upper_mark_eV": -0.2}, "La 4f": {"electrons_per_atom": 0.1, "centre_eV": -0.6, "lower_mark_eV": -1.6, "upper_mark_eV": -0.1}, "Sc 3d": {"electrons_per_atom": 1.8, "centre_eV": -1.46, "lower_mark_eV": -3.1, "upper_mark_eV": -0.3}, "Co 3d": {"electrons_per_atom": 7.8, "centre_eV": -2.08, "lower_mark_eV": -3.1, "upper_mark_eV": -1.1}}, "states_at_the_fermi_level_per_eV_per_atom": 0.86, "mean_states_per_eV_per_atom_in_ranges_from_the_fermi_level": {"−1.5 to 0 eV": 1.28, "−0.3 to 0 eV": 0.87, "0 to 0.3 eV": 0.82, "0 to 1.5 eV": 1.27}, "shares_at_the_fermi_level_percent": {"La 5d": 43, "Sc 3d": 33, "La 4f": 5, "Co 3d": 4, "the rest": 15}, "states_at_the_fermi_level_per_eV_per_atom_of_its_element": {"La 5d": 1.49, "La 4f": 0.17, "Sc 3d": 0.56, "Co 3d": 0.15}}, "ground_state": {"method": "r²SCAN", "program": "our DFT code", "energy_above_hull_meV_per_atom": 29, "magnetic_order": "ferrimagnetic"}, "notes_on_the_results": {"notes": ["Within 1.5 eV of the Fermi level the density of states, per eV and atom and averaged over about 0.1 eV, is highest (2.34) at −1.40 eV. It stays above half of that from −1.63 to −0.93 eV, which reaches beyond those 1.5 eV. Within 1.5 eV of the Fermi level it is lowest (0.69) at −0.35 eV."]}, "run_times": {"this_property": ["Our DFT code, r²SCAN single point with density of states (4 atoms, 484 k-points, 3,200-point k-mesh for the density of states, spin-polarised): 50 s on 4 vCPUs (AMD EPYC)."]}}